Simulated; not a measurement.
{"formula": "Ca2AgAu", "space_group": "P2_1/m", "property": "plasma frequency and Fermi velocity", "method": {"name": "r²SCAN", "program": "The DFT code and BoltzTraP2 26.3.1", "known_error": "In our tests on 28 metals, its plasma frequencies missed the measured ones by 13% in the median and were mostly too high, most of all in the magnets Fe and FeSn, at 1.7 and 2.6 times the measured."}, "notes": ["BoltzTraP2 interpolated the bands from 2038 irreducible k-points. The sums over the Fermi surface are at 300 K, without spin–orbit coupling. The plasma frequency is Drude's, unscreened. All electrons are taken to have one mean free path λ, which isn't calculated. Correlations that make electrons heavier are left out."], "values": {"plasma_frequency_eV": 4.42, "rms_fermi_velocity_1e5_m_per_s": 5.5, "resistivity_times_mean_free_path_1e-16_ohm_m2": 15.6, "lowest_plasma_frequency_eV": 3.81, "highest_plasma_frequency_eV": 5.32, "resistivity_times_mean_free_path_along_best_axis_1e-16_ohm_m2": 11.4, "resistivity_times_mean_free_path_along_worst_axis_1e-16_ohm_m2": 20.7}, "structure": {"cell": {"a": 5.936, "b": 4.611, "c": 8.036, "beta": 109.86}, "sites": [["Ca", "2e", 0.2123, 0.25, 0.4324], ["Ca", "2e", 0.2255, 0.25, 0.9269], ["Ag", "2e", 0.6588, 0.25, 0.7868], ["Au", "2e", 0.6482, 0.25, 0.2897]], "relaxed_in": "r²SCAN", "starting_structure": "a calculated one from the Alexandria database"}, "ground_state": {"method": "r²SCAN", "program": "dft", "energy_above_hull_meV_per_atom": 0, "magnetic_order": "none"}, "notes_on_the_results": {"notes": ["The plasma frequency is 5.32 eV along b, 3.97 normal to the bc plane and 3.81 along c, with a root mean square of 4.42. On their own k-mesh, these sums have 0.64 states per eV and atom at the Fermi level.", "The resistivity times λ is 11.4 × 10⁻¹⁶ Ω m² along b, 17.6 at 4° from the normal to the bc plane and 20.7 at 4° from c, with a harmonic mean of 15.6."]}, "run_times": {"this_property": ["r²SCAN single point with band energies, 8 runs (8 atoms, 240 k-points): from 9 s (bands at 108 k-points) to 46 s (bands at 320 k-points) on 16 vCPUs, summing to 2.9 min.", "BoltzTraP2, band interpolation and Boltzmann transport, 4 runs (8 atoms, 6 bands): from 6 s (108 irreducible k-points) to 22 s (2,038 irreducible k-points) on 4 vCPUs (Intel Xeon), summing to 46 s.", "Together these used 49 vCPU-minutes."]}}